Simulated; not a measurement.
{"material": "amorphous Ca₂Nb₂O₇ on Si", "family": "amorphous insulators on silicon, germanium and other cubic channels", "design": {"channel": "Si", "host": "Ca", "guest": "Nb", "share": 0.5, "nitrogen": 0}, "what": "one cell of amorphous Ca₂Nb₂O₇", "formula": "Ca18Nb18O63", "method": "Quenched from the melt with the learned potential PET-MAD, which also gave the vibrations, and relaxed with its cell in r²SCAN (our DFT code). The gap with vibrations is from one snapshot, so its difference from the gap at rest is noisy. A gap is at Γ. It passes over one filled level for every 20 anions, and up to as many empty ones that are spread over fewer than ten atoms. The number of empty levels that are passed over is 1 in r²SCAN, 1 in HSE06, and in dielectric-dependent PBE0 1 at rest and 2 in the snapshot. So those four gaps may not all end on the same level. With 1 empty level passed over in each, and the same filled ones, the gaps would be 3.88, 4.95, 5.96 and 5.59 eV. Our DFT code is version 0.2.0, and VASP is version 6.6.1, in our patched build r10. PET-MAD gives forces in two ways, as the gradient of its energy and by a quicker direct prediction, which needn't agree with it. This cell was quenched with the gradient, and the glasses in the method's own check against measurements with the direct forces. The optical permittivity is from r²SCAN in VASP.", "check_against_measurements": {"summary": "This method failed its check, against internal photoemission from one group on 12 channels and photoemission from seven groups on silicon. Between channels, a change in the insulator's conduction edge over the channel's valence edge was 0.68 eV off (root mean square), where 0.5 was allowed and predicting no change gives 0.70. A change of insulator was 0.69 eV off for electrons, against 0.64, and 0.87 for holes, against 0.92. Without silica, both were about twice as far off as predicting no change. Against internal photoemission, the conduction edges of insulators other than silica lay 0.5 eV too low on silicon, on average, and 0.5 eV too high on germanium. Barriers for holes were 0.7 eV too high on average, and Al₂O₃'s and HfO₂'s on silicon 0.9 to 2.3 eV too high. Nine of the alloy channels weren't compared, SiGe among them. The channel's gap, which the barrier for electrons subtracts, is unchecked, as are the density, the permittivity and the bonds.", "properties": {}}, "caveats": ["By our own rule, a cell is partly crystallised if its cations' strongest Bragg peak is over half a perfect crystal's. Glassy ones have 0.15 to 0.4 of it, and some lie between.", "The hybrid's gaps of these glasses can miss those of real films by about 2 eV either way. Silica's is 9.9 eV against a measured 8.9 (Afanas'ev and Stesmans, 2000)."], "quench_ps": 14.1, "partly_crystallised": false, "density_g_cm3": 3.694, "optical_permittivity_zz": 3.615, "gap_ev": {"r2scan": 3.883, "hse06": 4.946, "dielectric_dependent_pbe0": 5.959, "dielectric_dependent_pbe0_with_vibrations": 5.662}, "cations": {"Ca": {"anions_around": 6.056, "median_bond_angstrom": 2.347}, "Nb": {"anions_around": 5.444, "median_bond_angstrom": 1.939}}, "largest_force_left_ev_angstrom": 0.143, "structure_from_learned_potential": {"lattice_angstrom": [[11.674, 0.0, 0.0], [0.0, 11.674, 0.0], [0.0, 0.0, 11.674]], "sites_fractional": [["O", 0.4853, 0.9304, 0.9826], ["Ca", 0.0819, 0.9167, 0.9903], ["Ca", 0.4279, 0.057, 0.6159], ["O", 0.5001, 0.2769, 0.3222], ["O", 0.535, 0.0218, 0.4565], ["O", 0.5454, 0.251, 0.0541], ["O", 0.3326, 0.2287, 0.1656], ["Ca", 0.6605, 0.2631, 0.8849], ["O", 0.1621, 0.3299, 0.5269], ["O", 0.7684, 0.2044, 0.7316], ["Nb", 0.0036, 0.6844, 0.7113], ["O", 0.366, 0.4421, 0.0901], ["O", 0.9062, 0.6305, 0.1348], ["O", 0.1234, 0.2608, 0.2722], ["O", 0.9821, 0.0629, 0.8997], ["Ca", 0.2688, 0.6054, 0.7146], ["O", 0.7468, 0.4555, 0.3306], ["O", 0.5431, 0.4807, 0.2118], ["Nb", 0.1871, 0.9164, 0.6357], ["O", 0.9908, 0.1329, 0.1382], ["O", 0.7745, 0.8767, 0.5965], ["Ca", 0.3494, 0.0627, 0.0681], ["O", 0.7068, 0.8649, 0.8252], ["O", 0.6896, 0.8738, 0.1577], ["Nb", 0.8211, 0.7838, 0.1603], ["O", 0.1557, 0.7588, 0.6791], ["O", 0.9957, 0.0674, 0.3511], ["O", 0.6924, 0.6597, 0.7297], ["Nb", 0.5612, 0.986, 0.8533], ["Nb", 0.5821, 0.1323, 0.351], ["Ca", 0.5501, 0.7666, 0.0727], ["Nb", 0.8775, 0.5317, 0.2625], ["O", 0.7707, 0.4318, 0.8901], ["O", 0.7968, 0.2173, 0.0291], ["O", 0.1247, 0.5031, 0.0488], ["O", 0.2032, 0.1418, 0.9518], ["O", 0.4781, 0.1081, 0.8029], ["Ca", 0.6779, 0.0689, 0.1084], ["O", 0.9089, 0.849, 0.265], ["O", 0.3928, 0.2413, 0.5542], ["O", 0.7451, 0.6676, 0.2784], ["Nb", 0.9472, 0.1877, 0.9981], ["Ca", 0.532, 0.3789, 0.5573], ["O", 0.0218, 0.1678, 0.7131], ["Nb", 0.8139, 0.7618, 0.8888], ["Nb", 0.7333, 0.4945, 0.7522], ["Ca", 0.9908, 0.4612, 0.5474], ["O", 0.3521, 0.4564, 0.6313], ["Nb", 0.1257, 0.0955, 0.2618], ["Nb", 0.1456, 0.1229, 0.8003], ["O", 0.328, 0.4563, 0.3118], ["Ca", 0.1336, 0.4541, 0.2389], ["O", 0.3918, 0.6625, 0.0617], ["O", 0.6558, 0.2369, 0.4999], ["Nb", 0.2332, 0.6194, 0.0095], ["Nb", 0.3794, 0.573, 0.2124], ["O", 0.5148, 0.0624, 0.2248], ["O", 0.7191, 0.6975, 0.0019], ["O", 0.2306, 0.628, 0.1994], ["O", 0.5765, 0.7618, 0.5168], ["Nb", 0.4584, 0.3232, 0.1607], ["Ca", 0.8617, 0.0208, 0.7411], ["O", 0.1875, 0.9937, 0.1496], ["Nb", 0.7968, 0.2346, 0.5774], ["O", 0.8539, 0.0888, 0.5531], ["Ca", 0.8952, 0.2355, 0.2882], ["O", 0.0235, 0.3162, 0.9493], ["Nb", 0.2773, 0.3193, 0.6333], ["Ca", 0.4529, 0.8534, 0.4091], ["O", 0.573, 0.5373, 0.4679], ["Ca", 0.2201, 0.3475, 0.9656], ["Ca", 0.2988, 0.2656, 0.37], ["Ca", 0.06, 0.1491, 0.5211], ["O", 0.9228, 0.4063, 0.1787], ["O", 0.7293, 0.1263, 0.2919], ["O", 0.0602, 0.9431, 0.5518], ["O", 0.9377, 0.8271, 0.7858], ["Ca", 0.9369, 0.4882, 0.9872], ["O", 0.2313, 0.0909, 0.6511], ["O", 0.8924, 0.6201, 0.8343], ["Nb", 0.6509, 0.8007, 0.6462], ["O", 0.0856, 0.5446, 0.7085], ["O", 0.2825, 0.5374, 0.8845], ["O", 0.1651, 0.9563, 0.8007], ["O", 0.919, 0.2925, 0.4794], ["Ca", 0.8934, 0.9281, 0.4435], ["O", 0.1568, 0.7414, 0.9541], ["O", 0.2309, 0.2797, 0.7818], ["O", 0.2297, 0.0871, 0.3811], ["O", 0.3226, 0.89, 0.5557], ["O", 0.4877, 0.6839, 0.282], ["O", 0.893, 0.8381, 0.0145], ["O", 0.9978, 0.5356, 0.362], ["Nb", 0.621, 0.5651, 0.3277], ["O", 0.8168, 0.4233, 0.6368], ["O", 0.6001, 0.4157, 0.7357], ["O", 0.9311, 0.6648, 0.5805], ["O", 0.5341, 0.9064, 0.7033], ["O", 0.6826, 0.0649, 0.9119]]}, "structure_after_r2scan": {"lattice_angstrom": [[11.416, -0.074, 0.038], [-0.074, 11.331, -0.458], [0.038, -0.458, 11.839]], "sites_fractional": [["O", 0.4721, 0.7833, 0.8567], ["Ca", 0.0834, 0.9193, 0.9802], ["Ca", 0.3918, 0.1106, 0.5841], ["O", 0.4761, 0.2718, 0.2842], ["O", 0.5068, 0.0397, 0.4342], ["O", 0.5974, 0.4345, 0.07], ["O", 0.4419, 0.2542, 0.0354], ["Ca", 0.6399, 0.2721, 0.9115], ["O", 0.142, 0.3489, 0.5244], ["O", 0.7243, 0.1947, 0.7418], ["Nb", 0.0197, 0.6669, 0.703], ["O", 0.3374, 0.4506, 0.1479], ["O", 0.9137, 0.6059, 0.1364], ["O", 0.1533, 0.2747, 0.2446], ["O", 0.9787, 0.0732, 0.9085], ["Ca", 0.3147, 0.6823, 0.7888], ["O", 0.7283, 0.4566, 0.3458], ["O", 0.5129, 0.5068, 0.2823], ["Nb", 0.1768, 0.9262, 0.6384], ["O", 0.9768, 0.1312, 0.1419], ["O", 0.8235, 0.8636, 0.6105], ["Ca", 0.3637, 0.0638, 0.0366], ["O", 0.7278, 0.8908, 0.8478], ["O", 0.6723, 0.8078, 0.0844], ["Nb", 0.8064, 0.7516, 0.1451], ["O", 0.1624, 0.7597, 0.6845], ["O", 0.0027, 0.0769, 0.3507], ["O", 0.7447, 0.6596, 0.7387], ["Nb", 0.5534, 0.9138, 0.8134], ["Nb", 0.5463, 0.1214, 0.3111], ["Ca", 0.5487, 0.6255, 0.9859], ["Nb", 0.8466, 0.4948, 0.2369], ["O", 0.8084, 0.3908, 0.8993], ["O", 0.7654, 0.1659, 0.0076], ["O", 0.1463, 0.5183, 0.0422], ["O", 0.2274, 0.1547, 0.9355], ["O", 0.4834, 0.0031, 0.7126], ["Ca", 0.67, 0.0096, 0.0853], ["O", 0.8516, 0.8594, 0.2525], ["O", 0.3635, 0.3078, 0.575], ["O", 0.7251, 0.6331, 0.2381], ["Nb", 0.9277, 0.1968, 0.0152], ["Ca", 0.5245, 0.4277, 0.6183], ["O", 0.9931, 0.1773, 0.718], ["Nb", 0.8254, 0.7593, 0.8793], ["Nb", 0.7581, 0.4912, 0.7971], ["Ca", 0.9648, 0.4514, 0.5256], ["O", 0.3472, 0.5219, 0.6718], ["Nb", 0.136, 0.1108, 0.2595], ["Nb", 0.1234, 0.1476, 0.8098], ["O", 0.2843, 0.5113, 0.3658], ["Ca", 0.1346, 0.4771, 0.2319], ["O", 0.4193, 0.6692, 0.1286], ["O", 0.6188, 0.2604, 0.5292], ["Nb", 0.2643, 0.6388, 0.048], ["Nb", 0.3696, 0.6118, 0.2799], ["O", 0.4932, 0.0367, 0.1857], ["O", 0.75, 0.6281, 0.9458], ["O", 0.223, 0.6623, 0.2179], ["O", 0.7012, 0.7513, 0.4353], ["Nb", 0.4797, 0.3695, 0.1492], ["Ca", 0.8531, 0.0302, 0.738], ["O", 0.194, 0.0122, 0.1378], ["Nb", 0.7614, 0.2329, 0.5921], ["O", 0.8109, 0.0797, 0.5494], ["Ca", 0.8711, 0.2143, 0.3013], ["O", 0.0399, 0.2979, 0.9502], ["Nb", 0.2382, 0.3981, 0.6508], ["Ca", 0.4953, 0.862, 0.5023], ["O", 0.6246, 0.5706, 0.5282], ["Ca", 0.2525, 0.3536, 0.97], ["Ca", 0.2928, 0.3124, 0.3899], ["Ca", 0.0523, 0.1578, 0.5316], ["O", 0.8812, 0.3586, 0.1444], ["O", 0.702, 0.1148, 0.2716], ["O", 0.0521, 0.9431, 0.5477], ["O", 0.9551, 0.8122, 0.7927], ["Ca", 0.966, 0.4875, 0.9776], ["O", 0.2079, 0.1045, 0.6595], ["O", 0.9341, 0.5993, 0.8282], ["Nb", 0.7299, 0.7363, 0.5976], ["O", 0.1045, 0.5252, 0.681], ["O", 0.3528, 0.5583, 0.9315], ["O", 0.1458, 0.9717, 0.8006], ["O", 0.8893, 0.2773, 0.4851], ["Ca", 0.8848, 0.9282, 0.436], ["O", 0.2116, 0.7586, 0.9656], ["O", 0.2103, 0.316, 0.7795], ["O", 0.2418, 0.1175, 0.3789], ["O", 0.3143, 0.9081, 0.5588], ["O", 0.472, 0.7034, 0.3797], ["O", 0.9069, 0.8103, 0.0164], ["O", 0.9676, 0.4969, 0.3372], ["Nb", 0.6275, 0.5976, 0.3755], ["O", 0.8022, 0.4145, 0.6577], ["O", 0.6001, 0.454, 0.8033], ["O", 0.9218, 0.6492, 0.5816], ["O", 0.5945, 0.8065, 0.6527], ["O", 0.5389, 0.0188, 0.9417]]}, "run_times": ["r²SCAN and HSE06 on the channel's crystal in our DFT code (8 atoms): 26 s on 16 vCPUs (Intel Xeon).", "melt and quench of the insulator on the channel with PET-MAD, 10 runs (214 atoms): 561 to 1,472 s each on 16 vCPUs (AMD EPYC, Intel Xeon).", "r²SCAN relaxation of the stack in our DFT code, 10 runs (214 atoms): 113 to 290 s each on 16 vCPUs (AMD EPYC, Intel Xeon).", "melt, quench and vibrations of the glass with PET-MAD, on its energy's gradient, 6 runs (99 atoms): 2,931 to 3,126 s each on 4 vCPUs (AMD EPYC).", "r²SCAN relaxation of the glass in our DFT code, 6 runs (99 atoms): 154 to 1,970 s each on 16 vCPUs (AMD EPYC, Intel Xeon).", "levels of the glass in our DFT code, once with HSE06 and twice with dielectric-dependent PBE0, 6 runs (99 atoms): 512 to 617 s each on 16 vCPUs (Intel Xeon)."]}